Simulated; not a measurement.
{"formula": "AgPuF5", "space_group": "C2/c", "property": "magnetic ground state among collinear orders", "method": {"name": "r²SCAN+U (U = 1 eV on Pu)", "program": "dft", "known_error": "Our tests don't give its error for the magnetic order of a compound of Np or Pu, and it can choose the wrong order, or give one to a crystal that really has none."}, "notes": ["The moments are spins alone, and a site's is that within a sphere whose radius is about 0.4 of its atom's shortest bond.", "The values with spin–orbit coupling rest on a further run, with no atom moved and the spins started along c. All the others leave it out. A small change in an actinide's spin doesn't show that the coupling matters little.", "The moments on plutonium are the spins alone, without the orbital moment, which opposes the spin and is usually as large or larger. The real moments on plutonium, and their order, may be quite different, or they may vanish."], "caution": "Some of these results are doubtful; see the notes after them.", "values": {"magnetic_order": "ferromagnetic", "kind_of_order_is_decided_in_this_method": false, "net_moment_μB_per_formula_unit": 4.0, "magnetisation_T": 0.46, "site_moments_μB": {"Pu": 3.49}, "with_spin_orbit": {"sizes_of_spin_moments_μB": {"Pu": 3.33}, "net_spin_moment_μB_per_formula_unit": 3.84}, "without_it_on_the_same_k_points": {"sizes_of_spin_moments_μB": {"Pu": 3.49}, "net_spin_moment_μB_per_formula_unit": 4.0}, "list_of_orders": [{"order": "parallel spins", "energy_meV_per_magnetic_atom": 0}, {"order": "spins opposed in none of the Pu–Pu pairs at 4.26 Å, half at 4.88 Å and half at 6.35 Å", "energy_meV_per_magnetic_atom": 0.3}, {"order": "spins opposed in none of the Pu–Pu pairs at 4.26 Å, all at 4.88 Å and all at 6.35 Å", "energy_meV_per_magnetic_atom": 0.4}, {"order": "spins opposed in half of the Pu–Pu pairs at 4.26 Å, none at 4.88 Å and half at 6.35 Å", "energy_meV_per_magnetic_atom": 0.9}, {"order": "spins opposed in all of the Pu–Pu pairs at 4.26 Å, none at 4.88 Å and all at 6.35 Å", "energy_meV_per_magnetic_atom": 1.8}]}, "structure": {"cell": {"a": 6.502, "b": 7.272, "c": 8.525, "beta": 93.46}, "sites": [["Ag", "4e", 0, 0.4923, 0.25], ["Pu", "4a", 0, 0, 0], ["F", "4e", 0, 0.8871, 0.25], ["F", "8f", -0.146, 0.2132, 0.3648], ["F", "8f", 0.1917, 0.5904, 1.044]], "relaxed_in": "r²SCAN+U (U = 1 eV on Pu)", "starting_structure": "a calculated one from the Alexandria database"}, "ground_state": {"method": "r²SCAN+U", "program": "dft", "energy_above_hull_meV_per_atom": 104}, "notes_on_the_results": {"notes": ["By their coarse meshes of k-points, the list's energies can be several meV off.", "The crystal's relaxation moved far from the starting structure.", "The magnetic order is undecided, since the lowest states are too close to rank with confidence. One of them has opposed spins and no net moment, and the values are for another.", "This is the lowest state found from 16 collinear starts. The list's distances and energies, per Pu, are from rougher runs with fewer k-points, on the structure relaxed from parallel spins. With the full k-points, and relaxed only where that promised a gain, the best other state lies 0.3 meV per Pu higher. In the rougher runs, an opposed order at +2.3 meV per Pu has a gap in r²SCAN+U that is 0.08 eV wider than parallel spins'. The list leaves out further states, from +1.1 up.", "The electrons with a U may settle in several states, and this is the lowest that a search found in this cell."]}}